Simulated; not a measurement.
{"material": "amorphous Sb₃₉Te₆₁", "nominal_atomic_percent": {"Sb": 39.0, "Te": 61.0}, "how_its_cells_were_made": "A learned potential (a NEP) cooled 6 melts of about 100 atoms (starting temperature 1200 K) at 2.1 to 6.3 K/ps, under 0.3 GPa, and another, PET-MAD, annealed them. VASP, in r²SCAN+rVV10 without spin, then relaxed each glass's atoms and volume at 0 K. The melts were cooled under a load, which was chosen to bring six trial glasses near their measured densities. So fast a quench leaves more disorder than a real glass has, and the composition may really crystallise or unmix.", "cell": "Number 2 of 6. One cell's values scatter about the glass's.", "atoms_in_the_cell": {"Sb": 40, "Te": 62}, "structure": {"method": "A learned potential's quench, last relaxed in r²SCAN+rVV10 by our DFT code.", "cubic_cell_side_angstrom": 15.336, "positions_angstrom": {"Sb": [[8.72, 5.78, 6.71], [4.79, 11.58, 5.57], [12.73, 14.58, 4.0], [3.13, 6.29, 0.57], [0.01, 14.3, 9.22], [15.32, 8.93, 14.27], [14.82, 4.3, 15.24], [7.55, 12.31, 12.52], [12.12, 9.75, 3.72], [12.0, 6.85, 12.97], [7.24, 1.5, 10.72], [8.71, 12.08, 4.41], [11.52, 5.81, 4.28], [14.0, 2.2, 5.68], [6.15, 10.14, 1.24], [5.42, 3.73, 7.0], [2.84, 3.43, 10.46], [5.95, 4.89, 13.49], [11.99, 1.88, 13.24], [4.49, 14.65, 2.27], [2.43, 10.37, 8.7], [7.48, 2.13, 3.61], [0.45, 15.08, 2.06], [11.17, 14.06, 7.68], [2.17, 4.81, 4.23], [7.22, 8.17, 9.41], [2.56, 5.71, 8.6], [9.27, 12.8, 1.61], [14.97, 8.12, 10.23], [14.99, 1.79, 8.48], [12.25, 15.09, 15.29], [12.55, 11.66, 12.39], [12.01, 7.43, 1.81], [8.08, 0.41, 14.88], [1.22, 13.34, 4.96], [4.28, 14.06, 10.25], [7.49, 8.64, 13.59], [15.33, 8.28, 5.91], [14.87, 3.83, 10.84], [11.7, 6.07, 8.85]], "Te": [[9.0, 5.64, 9.69], [2.58, 7.91, 10.39], [14.81, 10.14, 8.02], [3.2, 4.31, 13.5], [14.73, 6.8, 1.63], [14.56, 4.62, 4.26], [14.0, 1.85, 1.54], [12.28, 9.48, 14.47], [1.83, 0.76, 4.33], [8.9, 14.07, 10.72], [2.31, 3.69, 1.64], [5.98, 1.76, 1.04], [15.14, 6.36, 12.79], [14.9, 10.17, 3.74], [5.63, 3.94, 10.32], [7.78, 13.74, 8.14], [6.03, 6.64, 6.95], [0.1, 10.52, 11.84], [8.77, 2.56, 13.26], [9.99, 0.91, 1.6], [9.31, 3.94, 2.39], [9.2, 6.5, 13.99], [10.4, 13.34, 13.72], [0.05, 11.71, 0.38], [13.57, 13.19, 6.29], [3.19, 11.94, 3.26], [4.94, 11.2, 11.66], [2.38, 2.19, 7.79], [12.14, 12.41, 2.1], [11.55, 3.25, 6.66], [8.88, 10.01, 11.48], [11.93, 4.14, 15.02], [9.98, 11.28, 8.06], [5.54, 10.62, 9.01], [5.71, 0.49, 8.31], [10.14, 14.9, 5.12], [14.39, 13.44, 13.68], [2.53, 15.15, 0.18], [1.86, 15.07, 11.24], [2.96, 8.99, 6.31], [8.11, 2.94, 6.74], [6.69, 9.88, 3.98], [14.93, 1.97, 13.03], [15.11, 5.74, 8.1], [8.98, 10.06, 0.87], [3.01, 9.02, 14.11], [11.64, 1.35, 8.81], [5.59, 7.27, 11.98], [8.44, 9.24, 6.98], [5.38, 0.22, 12.43], [11.92, 8.41, 10.48], [12.94, 14.35, 10.73], [2.84, 7.35, 3.36], [6.12, 13.0, 0.63], [5.95, 6.32, 0.72], [2.7, 11.7, 14.85], [5.23, 3.73, 4.16], [12.02, 4.17, 11.0], [6.6, 13.86, 4.93], [8.72, 6.45, 3.64], [12.19, 7.95, 6.12], [2.8, 13.24, 7.26]]}}, "density": {"method": "The volume that VASP's r²SCAN+rVV10 gave after the learned potential's quench.", "known_error": "It was about 4% under the measured density in 32 chalcogenide glasses and films.", "g_per_cm3": 5.88}, "thermal_conductivity": {"method": "Calculated by the harmonic theory of Allen and Feldman, in r²SCAN+rVV10 without spin, by our plane-wave PAW DFT code. That relaxed the cell's atoms again at its volume, to 0.003 eV/Å, and found its force constants by perturbation theory, at 300 eV and Γ. They were interpolated to 4×4×4 wavevectors. The long-ranged forces of the Born charges are left out in this cell, and the levels there are smeared by 0.05 eV. A mode's diffusivity sums its couplings to the others by the heat flux, and we gave that sum's delta function a Gaussian's standard deviation of 0.26 meV, which is four spacings of the lower half of the modes. The modes have Bose–Einstein statistics, and the structure is frozen at every temperature. Anharmonicity, the long free paths of sound waves, any electrons' heat and a film's interfaces are left out.", "known_error": "It usually reads low, and it failed its check on changes. For about 35 chalcogenide glasses and films at room temperature, it gave a median of about 0.75 of the measured value, and 0.6 to 1.15 for eight in ten. Most bulk selenides read about 0.7, as did Ge₂Sb₂Te₅, the best-measured film, while one laboratory's films and two Te-rich glasses mostly read high. It followed the changes among bulk Ge–Ga–Se glasses, but among like tellurides it did worse than assuming none. Other temperatures are unchecked, and many such glasses soften or crystallise below 600 K.", "cautions": ["Some of these results are doubtful; see the notes after them."], "at_300_k_w_per_m_k": 0.176, "along_x_y_and_z_at_300_k_w_per_m_k": [0.175, 0.171, 0.182], "by_temperature_w_per_m_k": {"100 K": 0.165, "150 K": 0.171, "200 K": 0.174, "250 K": 0.175, "300 K": 0.176, "400 K": 0.176, "500 K": 0.177, "600 K": 0.177}, "notes_on_the_results": {"cautions": ["In this cell, some interpolated modes away from Γ are imaginary, and are left out.", "Its response to a field was very uneven, or off by over 10% by the program's estimate, so it was run again without the field."]}}, "notes_on_the_results": {"remarks": ["6 of the 6 melts showed Bragg peaks at first, and ended amorphous only when cooled again, faster."]}, "run_times": ["r²SCAN+rVV10 relaxation, perturbation theory with a field and Allen–Feldman sums in our DFT code (102 atoms): 3,489 s on 16 vCPUs (AMD EPYC).", "r²SCAN+rVV10 relaxation, perturbation theory and Allen–Feldman sums in our DFT code (102 atoms): 3,452 s on 16 vCPUs (AMD EPYC)."]}